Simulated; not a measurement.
{"formula": "Sr3TiRuO7", "space_group": "I4mm", "property": "magnetic ground state among collinear orders", "method": {"name": "r²SCAN", "program": "dft", "known_error": "On oxides and halides that come out as metals without a U in our tests, it told rightly whether a magnet has a net moment or is an antiferromagnet in 25 of 44, and gave moments to 32 of 38 that have no magnetic order. Its competing phases and elements may have used one too. Put on one zero, their energies agreed within 0.13 meV per atom in nine of ten, but about one magnetic run in fifty ended in another state."}, "notes": ["The moments are spins alone, and a site's is that within a sphere whose radius is about 0.4 of its atom's shortest bond. That holds only a third to three quarters of a 4d or 5d ion's spin.", "A label such as O2 counts that element's sites, in the structure's order.", "Without a U, r²SCAN can turn an insulating oxide or halide with moments into a metal.", "r²SCAN can give a metal moments that are too large, or that the real one lacks, and can choose the wrong order."], "caution": "Some of these results are doubtful; see the notes after them.", "structure": {"cell": {"a": 3.906, "c": 20.438}, "sites": [["Sr", "2a", 0, 0, 0], ["Sr", "2a", 0, 0, 0.1831], ["Sr", "2a", 0, 0, 0.3695], ["Ti", "2a", 0, 0, 0.5864], ["Ru", "2a", 0, 0, 0.7816], ["O", "2a", 0, 0, 0.491], ["O", "2a", 0, 0, 0.6829], ["O", "2a", 0, 0, 0.8806], ["O", "4b", 0, 0.5, 0.0878], ["O", "4b", 0, 0.5, 0.2806]], "relaxed_in": "r²SCAN", "starting_structure": "a calculated one from the Materials Project"}, "values": {"magnetic_order": "ferromagnetic", "kind_of_order_is_decided_in_this_method": false, "net_moment_μB_per_formula_unit": 2.0, "magnetisation_T": 0.15, "site_moments_μB": {"Ru": 1.1, "O2": 0.05, "O3": 0.04, "O5": 0.2}, "spin_polarisation_at_fermi_level_percent": -98, "list_of_orders": [{"order": "parallel spins", "energy_meV_per_magnetic_atom": 0}, {"order": "spins opposed in none of the Ru–Ru pairs at 3.91 Å and all at 10.59 Å", "energy_meV_per_magnetic_atom": 0.1}, {"order": "spins opposed in 1/4 of the Ru–Ru pairs at 3.91 Å and 1/4 at 10.59 Å", "energy_meV_per_magnetic_atom": 14.6}, {"order": "spins opposed in half of the Ru–Ru pairs at 3.91 Å and half at 10.59 Å", "energy_meV_per_magnetic_atom": 57}, {"order": "spins opposed in all of the Ru–Ru pairs at 3.91 Å and half at 10.59 Å (0.7 μB on Ru)", "energy_meV_per_magnetic_atom": 166}]}, "ground_state": {"method": "r²SCAN", "program": "dft", "energy_above_hull_meV_per_atom": 6}, "notes_on_the_results": {"notes": ["By their coarse meshes of k-points, the list's energies can be several meV off.", "The polarisation is averaged over about 0.1 eV, and is negative since it favours the minority spin.", "The magnetic order is undecided, since the lowest states are too close to rank with confidence. One of them has opposed spins and no net moment, and the values are for another. The pairs that O bridges at over 140° are Ru–O–Ru at 3.91 Å (179°).", "This is the lowest state found from six collinear starts. The list's distances and energies, per Ru, are from rougher runs with fewer k-points, on the structure relaxed from parallel spins. With the full k-points, and relaxed only where that promised a gain, the best other state lies within 0.1 meV per Ru of it. The list leaves out the state without moments, which lies at +214.", "The Ru ions lie on a symmetry axis and, by a rough count from the net moment, may have their d level partly filled, and no run started from a Jahn–Teller distortion that alternates from ion to ion. So r²SCAN could have missed a gap that needs such a distortion, or an order of the orbitals or charges.", "The majority spin has a gap of 0.27 eV, with the Fermi level within 0.05 eV of its upper edge.", "The ground state leaves out spin–orbit coupling, which is strong on Ru, and can change or remove the moments, and with them the order and any gap."]}}